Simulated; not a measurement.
{"formula": "Y2Co3NiAs4", "space_group": "P-4m2", "property": "plasma frequency and Fermi velocity", "method": {"name": "r²SCAN", "program": "The DFT code and BoltzTraP2 26.3.1", "known_error": "In our tests on 28 metals, its plasma frequencies missed the measured ones by 13% in the median and were mostly too high, most of all in the magnets Fe and FeSn, at 1.7 and 2.6 times the measured."}, "notes": ["BoltzTraP2 interpolated the bands from 459 irreducible k-points. The sums over the Fermi surface are at 300 K, without spin–orbit coupling. The plasma frequency is Drude's, unscreened. All electrons are taken to have one mean free path λ, which isn't calculated. Correlations that make electrons heavier are left out.", "These are the figures of the magnetic order that is given, and can change much with that order.", "The remaining notes are on the crystal's structure and ground state.", "r²SCAN puts the magnetic metals Cr, Fe and Co too low in energy beside many of their compounds, so one that has been made can seem unstable, most of all where that element is among its competing phases.", "r²SCAN can give a metal moments that are too large, or that the real one lacks, and can choose the wrong order."], "caution": "The crystal's structure or ground state is in some doubt; see the notes after the results.", "structure": {"cell": {"a": 4.084, "c": 9.35}, "sites": [["Y", "2g", 0, 0.5, 0.2527], ["Co", "1a", 0, 0, 0], ["Co", "2g", 0, 0.5, 0.6134], ["Ni", "1b", 0.5, 0.5, 0], ["As", "1c", 0.5, 0.5, 0.5], ["As", "1d", 0, 0, 0.5], ["As", "2g", 0, 0.5, 0.8612]], "relaxed_in": "r²SCAN", "starting_structure": "a calculated one from the Alexandria database"}, "values": {"plasma_frequency_eV": 3.76, "rms_fermi_velocity_1e5_m_per_s": 4.73, "resistivity_times_mean_free_path_1e-16_ohm_m2": 17.4, "lowest_plasma_frequency_eV": 1.77, "highest_plasma_frequency_eV": 4.43, "resistivity_times_mean_free_path_along_best_axis_1e-16_ohm_m2": 12.6, "resistivity_times_mean_free_path_along_worst_axis_1e-16_ohm_m2": 72.3}, "ground_state": {"method": "r²SCAN", "program": "dft", "energy_above_hull_meV_per_atom": 88, "magnetic_order": "antiferromagnetic", "kind_of_order_is_decided_in_this_method": false}, "notes_on_the_results": {"notes": ["The plasma frequency is 4.43 eV in the ab plane and 1.77 along c, with a root mean square of 3.76. On their own k-mesh, these sums have 0.38 states per eV and atom at the Fermi level.", "The resistivity times λ is 12.6 × 10⁻¹⁶ Ω m² in the ab plane and 72.3 along c, with a harmonic mean of 17.4.", "The remaining notes are on the crystal's structure and ground state.", "The magnetic order is undecided, since the lowest states are too close to rank with confidence."]}, "run_times": {"this_property": ["r²SCAN single point with band energies, 8 runs (20 atoms, 288 k-points, spin-polarised): from 42 s (bands at 40 k-points) to 3.2 min (bands at 320 k-points) on 16 vCPUs (AMD EPYC), summing to 15 min.", "BoltzTraP2, band interpolation and Boltzmann transport, 4 runs (20 atoms, 20 bands): from 6 s (40 irreducible k-points) to 8 s (459 irreducible k-points) on 4 vCPUs (AMD EPYC), summing to 27 s.", "Together these used 4.0 vCPU-hours."]}}